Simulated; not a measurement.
{"defect": "Al in place of Zn", "passivant": "H", "place": "2.3 Å into the amorphous InGaZn₄O₇ from interface 1, amorphous InGaZn₄O₇ under amorphous HfO₂", "stack": "amorphous HfO₂ on amorphous InGaZn₄O₇", "series": ["H beside an impurity on one Zn site of amorphous InGaZn₄O₇ (at Zn28) in a stack of amorphous HfO₂ on amorphous InGaZn₄O₇, by the impurity", "H beside Al on the Zn site of amorphous InGaZn₄O₇ in a stack of amorphous HfO₂ on amorphous InGaZn₄O₇, by its depth at interface 1, amorphous InGaZn₄O₇ under amorphous HfO₂"], "model": "The clean cell has 263 atoms and is 11.0 × 11.0 Å in the plane. It repeats 14 Å of amorphous InGaZn₄O₇ and 12 Å of amorphous HfO₂, with no vacuum. The periodic stack has 14 Å of amorphous InGaZn₄O₇ and 12 Å of amorphous HfO₂, with two abrupt interfaces and no hydrogen. Both glasses were melted and quenched together, with walls to keep their cations from mixing, on the learned potential NEP89, and then annealed on the learned potential PET-MAD, while a restraint kept the layers from polarising along the normal. This one was chosen from 10 that r²SCAN relaxed, by their energies, gaps, built-in fields and odd coordinations. r²SCAN aged it by keeping whichever of 560 local disturbances lowered it, and relaxed its atoms and its period at a fixed area. It is one model of many possible local structures.", "method": "Plane-wave PAW DFT in our DFT code, with waves that fade out about a cutoff of 510 eV and end at 561, the one k-point (¼, ¼, ¼) and 0.01 eV of Gaussian smearing. The meta-GGA r²SCAN and the screened hybrid HSE06 each relaxed all the atoms, at a fixed lattice. The learned potential PET-MAD, which knows no charge, relaxed 48 starts of the bare defect and 128 with the passivant, and proposed their forms. Rough neutral single points, and then the relaxed states' orbitals, suggested which charges could be stable with the Fermi level between about 0.0 and 2.7 eV on HSE06's scale below. No charge past ±4 was tried, nor past ±2 in a cell that differs from the clean one only by an O atom or an added H. r²SCAN relaxed the likeliest forms, and any that were built by rule, with the charge +1 or 0 when bare and +2 or 0 with the passivant. In each charge that the bare defect or the passivated one held, it also relaxed any new form among the lowest two that another learned potential found from those forms and 32 or more distortions. For the bare and the passivated defect that search had two rounds, whose starts and forms are counted together, repeats included. The second had more and other distortions, and handed up to twice as many forms to r²SCAN. HSE06 relaxed the lowest of them, and further starts. Each charge's lowest state was then solved again with a free spin and a search for lower electronic states. A charge counts only if it stays at the defect, and its periodic images are removed by this study's own solution of Komsa and Pasquarello's model for layered dielectrics. The single points are only of the charges that HSE06 holds. So small a cell can't show a shallow level. A layer's band edges are calculated apart, in the same functional on a k-mesh, and lined up by the potential at its inner atoms. They are the bulk material's, and lack a thin layer's confinement, though a monolayer's are those of the lone sheet. A crystal's have r²SCAN's shift from spin–orbit coupling, which nothing else has, and a glass's lie in the tails of its bands. No energy has vibrations or temperature.", "known_errors": "Against 10 measured activation energies of H₂'s reaction with dangling bonds and of the H's loss, with zero-point terms, HSE06 was 0.35 eV off on average (16% of their size). That missed our marks, but beat predicting no change between like cases. The others' mean misses were: HISS 0.36 eV (17%), r²SCAN 0.39 eV (18%). At the Si and Ge of a channel, its barriers counted from H₂ in the gas were on average 0.33 eV too low (21%), and its energies to free an H atom 0.48 eV too high (18%). Some of the measured barriers count from H₂ dissolved in the oxide, which could move that first error by 0.1 eV (6%) either way. Those are all in Si, SiGe, SiC or SiO₂, and no other material's, passivant's or step's energy was checked. r²SCAN's anharmonic X–H stretches were on average 2.6% from 12 measured ones, some of them on free surfaces. That failed our check, as it did no better between like cases than predicting no change. Against 10 measured levels of dangling bonds at Si and SiC under SiO₂, HSE06 was 0.58 eV off on average (28% of the gap). That failed our check, as it did no better between like cases than predicting no change. On Si its +1/0 levels were on average 0.31 eV too low (28%), and its 0/−1 levels 0.13 eV too high (12%). On SiC those of a C adatom over a second-layer C, which may not be the measured centre, were 2.01 eV too high (62%). Against 46 measured levels of main-group defects in bulk crystals, placed in the middle of such stacks' channels, HSE06 gave a value for 43, and was 0.13 eV off on average (7% of the gap). That missed our marks, but beat predicting no change between like cases. Against 24 measured levels of transition metals placed likewise, HSE06 was 0.18 eV off on average (13% of the gap). That passed our check. Against 9 measured levels in insulators, which are less surely assigned, HSE06 gave a value for 7, and was 0.54 eV off on average (8% of the insulator's calculated gap), mostly too low. That missed our marks, but beat predicting no change between like cases. Against 36 measured valence offsets at insulators, HSE06 was 0.73 eV off on average (36% of their size), mostly too low. That missed our marks, but beat predicting no change between like cases. HSE06's isotropic hyperfine couplings were a median of 22% from 9 measured ones. That missed our marks, but beat predicting no change between like cases. A 4×4 k-mesh moved r²SCAN's formation energies of seven defects by up to 0.03 eV (about 1%) in a stack on Si that is 12 Å wide, and a Si vacancy's by 0.18 eV (about 5%) in one of 11 Å. The search for forms had one round unless the method says two, and it can miss a lower one, above all in a glass. After one round, a harder search put some charge over 0.1 eV lower in r²SCAN in 18 of 70 random defects, by 0.55 eV on average (19% of those formation energies) and up to 1.3. After two, a third round did so in 8 of 50 others, by 0.47 eV on average (23% of those formation energies) and up to 1.0. A state with fewer than two unpaired electrons had our DFT code's light search for lower electronic states, and its standard one lowered none of 180 such states. In 139 defects, VASP's r²SCAN levels on the same structures differed by 0.02 eV on average (0.8% of the first layer's HSE06 gap). In 73 cases drawn at random, a wider search from another seed found a passivated form over 0.1 eV lower in r²SCAN for 21, by up to 3.44 eV (74% of its binding energy). In 69 cases, VASP's r²SCAN binding energy on the same structures differed by 0.03 eV on average (0.5%).", "notes": ["The lone interstitial: In HSE06's charge +1 it brings the new bonds Zn64–O97 and O109–H264.", "In HSE06 the valence band of amorphous HfO₂ reaches into the gap of amorphous InGaZn₄O₇, to 0.30 eV, so a level or a Fermi level under that lies in that band.", "Bare: None of the other charges that were tried gave HSE06 a deep level in that range. This cell can't show a shallow level.", "With the passivant: Other charges were tried only in r²SCAN, which gave none that HSE06 took up. This cell can't show a shallow level.", "With the passivant: In charge +2 it lies 3.6 Å into the amorphous InGaZn₄O₇ from interface 1, amorphous InGaZn₄O₇ under amorphous HfO₂."], "conventions": "Edges, levels and orbitals count from each functional's own valence edge of amorphous InGaZn₄O₇, where that layer comes nearest to the bare defect, though a lone interstitial inside that layer counts from the edge at its own place. A built-in field makes that edge vary with depth, which moves any energy that changes the charge. A binding energy is what it takes to remove the passivant, and a reaction energy is negative where passivation gives energy off. An energy at an edge or at mid-gap has the Fermi level there in amorphous InGaZn₄O₇, and each defect in its lowest held charge. Atoms keep their numbers in the clean stack, added ones follow those, and z runs across the layers. Each near atom is at its periodic image nearest the defect, so a bond may cross the cell's edge. An IAO charge is an atom's charge in our DFT code's intrinsic atomic orbitals.", "band_edges_eV": {"HSE06": {"amorphous InGaZn₄O₇": {"valence": 0.0, "conduction": 2.47}, "amorphous HfO₂": {"valence": 0.3, "conduction": 5.86}}, "HISS": {"amorphous InGaZn₄O₇": {"valence": 0.0, "conduction": 3.4}, "amorphous HfO₂": {"valence": 0.34, "conduction": 6.7}}, "TASK": {"amorphous InGaZn₄O₇": {"valence": 0.0, "conduction": 2.25}, "amorphous HfO₂": {"valence": 0.11, "conduction": 5.43}}, "r²SCAN": {"amorphous InGaZn₄O₇": {"valence": 0.0, "conduction": 1.32}, "amorphous HfO₂": {"valence": 0.16, "conduction": 4.6}}}, "binding_energy_eV": {"against a free H atom": {"at the valence edge": {"HSE06": 5.02, "HISS": 5.6, "r²SCAN": 4.14}, "at mid-gap": {"HSE06": 3.78, "HISS": 3.9, "r²SCAN": 3.48}, "at the conduction edge": {"HSE06": 2.54, "HISS": 2.2, "r²SCAN": 2.82}}, "against interstitial H, as found at one place 5.8 Å into the amorphous InGaZn₄O₇": {"at the valence edge, where HSE06 gives that the charge +1": {"HSE06": 0.17, "r²SCAN": 0.18}, "at mid-gap, where HSE06 gives that the charge +1": {"HSE06": 0.17, "r²SCAN": 0.18}, "at the conduction edge, where HSE06 gives that the charge +1": {"HSE06": 0.17, "r²SCAN": 0.18}}}, "reaction_energy_at_mid-gap_eV": {"exchanging atoms with H₂ molecules": {"HSE06": -1.51, "HISS": -1.64, "r²SCAN": -1.15}}, "effect on the gap of amorphous InGaZn₄O₇": {"bare, it has the charge +1 across the gap, as a fixed charge or an ionised donor; with the passivant, it has the charge +2 across the gap, as a fixed charge or an ionised donor": ["HSE06", "HISS", "r²SCAN"]}, "lowest_held_charges_as_the_Fermi_level_rises_through_that_gap": {"bare": {"HSE06": ["+1"], "HISS": ["+1"], "TASK": ["+1"], "r²SCAN": ["+1"]}, "passivated": {"HSE06": ["+2"], "HISS": ["+2"], "r²SCAN": ["+2"]}}, "charge_transition_levels_eV": {"bare": "No deep level was found.", "passivated": "No deep level was found."}, "agreement_of_the_functionals": {"spread_of_the_binding_energy_at_mid-gap": "0.42 eV, or 11% of HSE06's binding energy", "all_give_the_reaction_with_the_elements_one_sign": true, "all_give_one_effect_on_the_gap": true}, "bare_at_mid-gap_in_HSE06": [{"charge": "+1", "net_spin_moment_mu_B": 0, "atoms": [{"atom": "Al264", "bonds_angstrom": {"O129": 1.754, "O137": 1.757, "O122": 1.771, "O230": 1.812}, "bond_angles_degrees": [98.1, 106.1, 106.6, 114.2, 114.3, 116.2], "iao_charge": 1.19}], "new_bonds_angstrom": {"O122–Al264": 1.77, "O129–Al264": 1.75, "O137–Al264": 1.76, "O230–Al264": 1.81}, "largest_move_of_a_host_atom_angstrom": {"within 5 Å": 0.58, "beyond": 0.13}, "included_correction_for_periodic_images_eV": 0.05}], "passivated_in_HSE06": [{"charge": "+2", "net_spin_moment_mu_B": 0, "atoms": [{"atom": "Al264", "bonds_angstrom": {"O129": 1.739, "O137": 1.754, "O122": 1.768, "O230": 1.825}, "bond_angles_degrees": [98.9, 104.5, 107.4, 112.5, 115.9, 116.3], "iao_charge": 1.18}, {"atom": "H265", "bonds_angstrom": {"O100": 0.976}, "iao_charge": 0.35}], "new_bonds_angstrom": {"Zn47–O79": 2.13, "O100–H265": 0.98, "O122–Al264": 1.77, "O129–Al264": 1.74, "O137–Al264": 1.75, "O230–Al264": 1.82}, "largest_move_of_a_host_atom_angstrom": {"within 5 Å": 0.56, "beyond": 0.27}, "included_correction_for_periodic_images_eV": 0.2, "near_atoms_angstrom": {"Al264": [-0.12, -0.15, 1.37], "H265": [0.12, 0.15, -1.37], "O230": [-1.41, -0.88, 0.31], "O122": [1.5, -0.74, 0.97], "O100": [-0.45, 0.88, -1.7], "O137": [-0.36, 1.58, 1.23], "In21": [-2.27, 0.85, -0.46], "O124": [1.38, -1.1, -1.93], "In20": [1.29, -2.52, -0.32], "Zn59": [2.62, 0.27, -1.25], "O129": [-0.58, -0.87, 2.89], "O132": [2.18, 2.17, -1.17], "Ga4": [0.63, 2.44, -2.28], "Zn47": [0.08, -0.41, -3.53], "Ga9": [3.09, -0.08, 1.83], "O68": [0.38, -3.38, 1.38], "Zn24": [-1.44, -2.66, 2.39], "O79": [1.15, 1.41, -3.84], "Zn26": [-2.31, 0.04, 3.62]}}], "hydrogen's_vibrations_in_r²SCAN": {"charge": "+2", "stretches_with_only_that_bond's_atoms_moving_per_cm": [{"bond": "O100–H265", "length_angstrom": 0.978, "with_H": {"harmonic": 3472, "anharmonic_fundamental": 3231}, "with_D": {"harmonic": 2528, "anharmonic_fundamental": 2400}}], "harmonic_modes_of_its_H_with_all_other_atoms_held_per_cm": [782, 968, 3375], "their_zero_point_energy_eV": {"H": 0.318, "D": 0.225}}, "higher_forms_with_the_passivant": {"charge +2": {"HSE06": [{"eV_higher": 0.15, "net_spin_moment_mu_B": 0, "new_bonds_angstrom": {"O122–Al264": 1.75, "O129–Al264": 1.74, "O137–Al264": 1.8, "O137–H265": 1.0, "O230–Al264": 1.8}, "broken_bonds_angstrom": {"Zn37–O137": 2.57, "Hf164–O233": 2.84, "Hf182–O192": 2.87}}], "r²SCAN": [{"eV_higher": 0.19, "net_spin_moment_mu_B": 0, "new_bonds_angstrom": {"O122–Al264": 1.76, "O129–Al264": 1.74, "O137–Al264": 1.8, "O137–H265": 1.0, "O230–Al264": 1.8}, "broken_bonds_angstrom": {"In21–O137": 3.09, "Zn37–O137": 2.51, "Hf182–O192": 2.9}}, {"eV_higher": 0.31, "net_spin_moment_mu_B": 0, "new_bonds_angstrom": {"Zn29–O122": 2.04, "Zn53–O190": 2.02, "Zn59–O92": 2.2, "O92–Al264": 1.83, "O122–Al264": 2.04, "O129–Al264": 1.77, "O137–Al264": 1.97, "O137–H265": 0.99, "O230–Al264": 1.9}, "broken_bonds_angstrom": {"In21–O137": 2.93, "Zn32–O92": 3.53, "Zn36–O190": 3.02, "Zn53–O92": 3.6, "Hf182–O192": 2.89}}, {"eV_higher": 0.42, "net_spin_moment_mu_B": 0, "new_bonds_angstrom": {"O122–Al264": 1.76, "O129–Al264": 1.73, "O137–Al264": 1.79, "O137–H265": 1.01, "O230–Al264": 1.8}, "broken_bonds_angstrom": {"In21–O137": 2.81, "Zn37–O137": 2.99, "Hf182–O192": 2.87}}, {"eV_higher": 0.71, "net_spin_moment_mu_B": 0, "new_bonds_angstrom": {"O83–H265": 0.98, "O122–Al264": 1.76, "O129–Al264": 1.74, "O137–Al264": 1.76, "O230–Al264": 1.8}, "broken_bonds_angstrom": {"In15–O83": 3.11, "Hf182–O192": 2.88}}, {"eV_higher": 0.76, "net_spin_moment_mu_B": 0, "new_bonds_angstrom": {"Zn24–O78": 2.05, "Zn40–O110": 2.19, "Zn59–O122": 2.12, "O68–Al264": 1.82, "O122–Al264": 1.74, "O129–Al264": 1.73, "O137–H265": 0.98, "O230–Al264": 1.79}, "broken_bonds_angstrom": {"In20–O122": 2.73, "In21–O137": 3.07, "Zn24–O68": 2.64, "Zn36–O68": 2.87, "Zn40–O138": 3.2, "Hf182–O192": 2.97}}, {"eV_higher": 0.93, "net_spin_moment_mu_B": 0, "new_bonds_angstrom": {"Zn24–O78": 2.13, "Zn40–O110": 2.2, "O122–Al264": 1.82, "O122–H265": 1.01, "O129–Al264": 1.75, "O137–Al264": 1.74, "O230–Al264": 1.79}, "broken_bonds_angstrom": {"In20–O122": 2.71, "In21–O137": 2.82, "Zn24–O68": 2.74, "Zn40–O138": 3.09, "Hf182–O192": 2.84}}, {"eV_higher": 1.04, "net_spin_moment_mu_B": 0, "new_bonds_angstrom": {"O122–Al264": 1.75, "O129–Al264": 1.73, "O137–Al264": 1.75, "O230–Al264": 1.92, "O230–H265": 0.98}}]}}, "run_times": ["r²SCAN relaxation in our DFT code, 44 runs (263 to 264 atoms): 108 to 1,607 s each on 16 vCPUs (AMD EPYC, Intel Xeon).", "search of the defect's forms with the learned potential PET-MAD, 6 runs (263 to 264 atoms): 266 to 903 s each on 16 vCPUs (AMD EPYC, Intel Xeon).", "r²SCAN single point with a search for lower states in our DFT code, 6 runs (263 to 264 atoms): 173 to 313 s each on 32 vCPUs (AMD EPYC).", "r²SCAN rough single points on the proposed forms in our DFT code, 19 runs (263 to 264 atoms): 45 to 393 s each on 16 vCPUs (AMD EPYC, Intel Xeon).", "relaxations with a learned potential, and not DFT, 9 runs (263 to 264 atoms): 6 to 14 s each on one shared H100.", "HSE06 relaxation in our DFT code, 8 runs (263 to 264 atoms): 25 to 180 s each on one H200.", "HSE06 single point with a search for lower states in our DFT code (263 atoms): 1,211 s on 32 vCPUs (AMD EPYC).", "HSE06 single point with a search for lower states in our DFT code, 2 runs (263 to 264 atoms): 60 to 70 s each on one H200.", "HISS single point with a search for lower states in our DFT code (263 atoms): 88 s on one H200.", "HISS single point with a search for lower states in our DFT code (263 atoms): 1,617 s on 32 vCPUs (AMD EPYC).", "TASK single point with a search for lower states in our DFT code, 2 runs (263 atoms): 174 to 304 s each on 32 vCPUs (AMD EPYC).", "r²SCAN relaxation in our DFT code, 4 runs (264 atoms): 17 to 24 s each on one H100.", "r²SCAN single point with a search for lower states in our DFT code (264 atoms): 23 s on one H100.", "HSE06 relaxation in our DFT code, 3 runs (264 atoms): 27 to 33 s each on one H100.", "HSE06 single point with a search for lower states in our DFT code, 2 runs (264 atoms): 64 to 66 s each on one H100.", "HISS single point with a search for lower states in our DFT code (264 atoms): 84 s on one H100.", "r²SCAN displacements of hydrogen in our DFT code (264 atoms): 874 s on 16 vCPUs (AMD EPYC)."]}